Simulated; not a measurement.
{"formula": "WMo3Se4S4", "space_group": "P3m1", "property": "spin–orbit splittings at the band edges", "method": {"name": "r²SCAN with spin–orbit coupling", "program": "The DFT code for the states' shares on the atoms", "known_error": "In our tests on 11 semiconductors with no atom heavier than tellurium, r²SCAN's split-off energies were typically 5% under the measured ones (in Carrier and Wei, arXiv:cond-mat/0403409), while its gaps are usually too narrow, and its spin splittings have had only one test against measurement (Sakano et al., arXiv:1205.3005)."}, "notes": ["The bands, and so the gap, were made self-consistent with spin–orbit coupling, with no atom moved.", "The remaining notes are on the crystal's structure and ground state.", "With spin–orbit coupling a gap in r²SCAN+rVV10 is usually too narrow, so it needn't be nearer the real one than the gap without."], "caution": "The crystal's structure or ground state is in some doubt; see the notes after the results.", "structure": {"cell": {"a": 3.236, "c": 25.564}, "sites": [["W", "1a", 0, 0, 0], ["Mo", "1a", 0, 0, 0.4912], ["Mo", "1b", "1/3", "2/3", 0.25], ["Mo", "1b", "1/3", "2/3", 0.7409], ["Se", "1a", 0, 0, 0.6751], ["Se", "1a", 0, 0, 0.8067], ["Se", "1b", "1/3", "2/3", 0.0661], ["Se", "1b", "1/3", "2/3", 0.9339], ["S", "1a", 0, 0, 0.1899], ["S", "1a", 0, 0, 0.31], ["S", "1b", "1/3", "2/3", 0.4311], ["S", "1b", "1/3", "2/3", 0.5513]], "relaxed_in": "r²SCAN+rVV10", "starting_structure": "a calculated one from the Alexandria database"}, "values": {"r²SCAN_gap_without_the_coupling_eV": 0.61, "r²SCAN_gap_with_the_coupling_eV": 0.42, "valence_top_at": "K", "conduction_bottom_at": "K", "valence_spin_splitting_meV": 470, "conduction_spin_splitting_meV": 3}, "ground_state": {"method": "r²SCAN+rVV10", "program": "dft", "energy_above_hull_meV_per_atom": 29, "magnetic_order": "none"}, "notes_on_the_results": {"notes": ["Without the coupling, neither edge is a threefold level that lies clear of the other bands, so no split-off energy is given.", "Spins at the valence edge: the band's two branches lie 466 meV apart, with their spins along [0 0 1]. The second branch is taken as the nearest level with an opposed spin that has over half in common with the edge (here 90%). That is the sum, over the atoms, of the smaller of the two states' shares on each, from a further run that projected them on atomic orbitals. A nearer level with an opposed spin lies 310 meV lower than the edge, but has only 12% in common with it by their shares on the atoms, and so is taken as another band's. The splitting includes any repulsion from that band. The edge is a valley away from the k-points at which time reversal makes them meet, so it has no linear coefficient.", "Spins at the conduction edge: the band's two branches lie 3.1 meV apart. The second branch is taken as the nearest level with an opposed spin that has over half in common with the edge (here 100%). That is the sum, over the atoms, of the smaller of the two states' shares on each, from a further run that projected them on atomic orbitals. A nearer level with an opposed spin lies 2.0 meV higher than the edge, but has under 1% in common with it by their shares on the atoms, and so is taken as another band's. The splitting includes any repulsion from that band. The edge is a valley away from the k-points at which time reversal makes them meet, so it has no linear coefficient.", "The remaining notes are on the crystal's structure and ground state.", "The crystal's relaxation moved far from the starting structure.", "Another structure of this formula, one from the Materials Project in space group P3m1 too but with its atoms arranged differently, lies 15 meV per atom below the crystal.", "At its size, the gap in r²SCAN+rVV10 is typically 20 to 40% too narrow, by our tests, and can be under half the real one."]}, "run_times": {"this_property": ["r²SCAN single point, 2 runs (12 atoms): 8 s (49 k-points) and 18 s (225 k-points) on 4 vCPUs (Intel Xeon).", "r²SCAN single point with band energies (12 atoms, 144 k-points, bands at 122 k-points): 21 s on 16 vCPUs (Intel Xeon).", "r²SCAN single point with band energies, 2 runs (12 atoms, 144 k-points): 16 s (bands at 21 k-points) and 35 s (bands at 38 k-points) on 4 vCPUs (Intel Xeon).", "r²SCAN+SOC single point with band energies (12 atoms, 144 k-points, with a search for the band edges over many further k-points): 54 s on 16 vCPUs (AMD EPYC).", "r²SCAN+SOC single point with band energies (12 atoms, 144 k-points, bands at 3 k-points): 3.0 min on 4 vCPUs (Intel Xeon).", "Together these used 37 vCPU-minutes."]}}